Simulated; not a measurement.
{"step": "Al(CH3)2F* → Al(CH3)F* + CH3*", "face": "RuAl(110)", "about": "Part of a network of reactions for the thermal atomic layer deposition of RuAl on itself. The slab was cut from the crystal at rev-vdW-DF2's lattice (a = 2.993 Å), and is 6.3 Å thick, with its lowest 50% of atoms held and Al and Ru outermost. In rev-vdW-DF2 its surface energy is 42% above that of the lowest face that was tried, (100), at chemical potentials midway between those of the film's equilibria with its two neighbouring solids. In rev-vdW-DF2's tests of this slab with Cl, CO and an adatom, a finer k-mesh than the energies' moved an energy of adsorption by up to 0.007 eV (0.4%), a wider cell (where the site was the same) by 0.01 eV (0.6%), and more held layers by 0.05 eV (2.7%), where the percentages are of those energies' mean size. The clean slab has no moment in rev-vdW-DF2, but r²SCAN+rVV10 has a magnetic state that is 1 meV an atom lower, which isn't used.", "method": "Plane-wave PAW DFT in our DFT code. rev-vdW-DF2 made the structures and vibrations, from starts that learned potentials proposed, and r²SCAN+rVV10, optB88-vdW and RPBE are single points on those structures. optB88-vdW is close kin to rev-vdW-DF2, so their agreement shows little, and RPBE has no dispersion, so it binds large fragments too weakly. A star marks what is adsorbed. Each fragment is alone in its cell on a clean face, where a film that grows is crowded and rough. Energies are electronic, with no zero-point energy unless they say so. The slab is Al32Ru32, with its lowest 32 atoms held, in a cell of 1.01 nm² by 25 Å, with a dipole correction. Its k-mesh is 2×2 shifted for structures and 3×3 for energies, which are extrapolated from a Gaussian smearing of 0.2 eV. Each energy had a search for lower electronic states. rev-vdW-DF2's also tested for a magnet, and the other methods have spin only where it found one. Wavenumbers are with the slab held still, so by the reduced mass the stretch of a bond to one of its atoms is too low, by up to about half where that atom is much the lighter. Reactants and products are each at their lowest found, and apart, from runs that aren't among those timed here. Free molecules and solids were relaxed in rev-vdW-DF2 too, in cells and meshes of their own, and each method has one cutoff for them and the slab. Atoms count as bonded within 1.22 times the sum of their covalent radii plus 0.1 Å, and hollows of different stacking aren't told apart.", "search": "The learned potential PET-MAD began 18 scans and 40 guesses with the bonds half made, and refined the lowest, which it also tried at 24 other places. Another learned potential climbed from 32 copies of the lowest tops. DFT tried 1 of the lowest paths, and a lower one may exist. Moves between sites and conformers are taken to be faster than the step. One calculator jumped between all these structures, which is the likely cause of any warning on its trajectory's energy.", "known_errors": ["Against 15 barriers of small molecules on Ru, Rh, Ir and NiAl, derived from measurements (three are those of functionals that match molecular beams, one of them RPBE), the mean absolute error was 0.41 eV (46% of the mean size) in rev-vdW-DF2, 0.50 (55%) in r²SCAN+rVV10, 0.35 (39%) in optB88-vdW and 0.16 (18%) in RPBE. On average rev-vdW-DF2 put the 7 from the gas 0.56 eV (77%) too low, the 5 splittings on the surface 0.29 eV (31%) too low and the 3 recombinations 0.28 eV (22%) too high. In rev-vdW-DF2, 29 differences between them of over 0.2 eV (0.87 on average) were 58% off, and 86% had the right sign. So rev-vdW-DF2 missed our pass mark (0.2 eV and 25%, with differences under 50% off and 85% right in sign). RPBE met it. Trends between faces are barely tested. No measured case had a halogen, a precursor or a large ligand, or was on Mo or a silicide.", "In all 26 whole reactions that were checked against tabulated enthalpies (of metal halides, carbonyls and RuO₄), all four methods put the way from the gaseous precursor to the film too far uphill, by a mean 1.6 to 1.9 eV a molecule (47% to 57% of the mean size). Their spread doesn't show this error, and how it's shared among the steps is unknown.", "A random 162 steps were searched again on PET-MAD alone, about three times as hard and from another seed. In rev-vdW-DF2 its top was over 0.1 eV lower (about 14% of a typical barrier) in 24, and that much higher in 11. Only 10 of the lower ones were converged saddles that lead to the products, and those were at most 0.5 eV lower.", "As a test of the program alone, VASP made r²SCAN+rVV10 single points on the same structures for 1099 steps of smaller fragments without spin. Its barriers differed from our DFT code's by a mean 0.004 eV (0.6% of their mean size), and by at most 0.03."], "outcome": "The top is a saddle that was converged on DFT's forces, with a negative curvature along its mode. DFT relaxations from its two sides gave the structures before and after it. Those could stop at 0.05 eV/Å, so either may be a shelf and no true minimum.", "top_above_the_reactants_eV": {"rev-vdW-DF2": 0.01, "r²SCAN+rVV10": 0.02, "optB88-vdW": 0.02, "RPBE": 0.02, "range": "0.01 eV, of values near zero (0.01 eV without RPBE)"}, "top_above_the_free_molecule_eV": {"rev-vdW-DF2": -1.8, "r²SCAN+rVV10": -2.06, "optB88-vdW": -1.76, "RPBE": -0.78, "range": "1.28 eV, 80% of their mean size (0.30 eV without RPBE)", "signs": "agree"}, "reaction_energy_eV": {"rev-vdW-DF2": -0.15, "r²SCAN+rVV10": -0.27, "optB88-vdW": 0.0, "RPBE": -0.04, "range": "0.27 eV, 235% of their mean size (0.27 eV without RPBE)", "signs": "too near zero to tell"}, "rates": {"about": "By transition-state theory, at kT/h over the highest in free energy of the top and the two sides, with no tunnelling, diffusion or count of equivalent paths. Where two fragments meet, a constant is per site, and is to be multiplied by both coverages. The adsorbate's atoms vibrate harmonically on a rigid slab, with imaginary modes and those under 50 cm⁻¹ raised to that, which understates the entropy of what is loosely bound.", "°C": [200, 300, 400], "forward": {"rev-vdW-DF2_zero_point_change_to_the_top_eV": -0.01, "rev-vdW-DF2_prefactor_over_the_top_at_300_°C_per_s": "2.0e+12", "log10_rate_constant_per_s": {"rev-vdW-DF2": [12.4, 12.4, 12.4], "r²SCAN+rVV10": [12.3, 12.3, 12.3], "optB88-vdW": [12.2, 12.2, 12.3], "RPBE": [12.2, 12.2, 12.2], "range": [0.2, 0.2, 0.2], "range_without_RPBE": [0.2, 0.2, 0.1]}}, "backward": {"rev-vdW-DF2_zero_point_change_to_the_top_eV": 0.03, "rev-vdW-DF2_prefactor_over_the_top_at_300_°C_per_s": "3.2e+12", "log10_rate_constant_per_s": {"rev-vdW-DF2": [10.4, 10.8, 11.1], "r²SCAN+rVV10": [9.1, 9.7, 10.1], "optB88-vdW": [11.9, 12.0, 12.1], "RPBE": [11.5, 11.7, 11.8], "range": [2.8, 2.3, 2.0], "range_without_RPBE": [2.8, 2.3, 2.0]}}, "from_the_gas": {"about": "Of an ideal gas that is trapped at every collision, and then either leaves or takes this step, on 15 sites a nm².", "collisions_per_site_and_s_at_10_Pa": [9300.0, 8400.0, 7800.0], "log10_chance_per_collision": {"rev-vdW-DF2": [0.0, 0.0, 0.0], "r²SCAN+rVV10": [0.0, 0.0, 0.0], "optB88-vdW": [0.0, 0.0, 0.0], "RPBE": [0.0, -0.1, -0.3], "range": [0.0, 0.1, 0.3], "range_without_RPBE": [0.0, 0.0, 0.0]}}}, "in_rev-vdW-DF2": {"apart": {"Al(CH3)2F*": "Al to 2 Al and 2 Ru; C to 1 Ru; F to 1 Al", "Al(CH3)F*": "Al to 2 Al and 2 Ru; C to 1 Ru", "CH3*": "C to 1 Al and 2 Ru"}, "along_the_path": {"before": {"eV_against_the_top_on_the_structures_mesh": -0.01, "parting_Al1–C2_Å": 2.19, "bonded": "Al to 2 Al and 2 Ru; C to 1 Ru; F to 1 Al"}, "top": {"eV_against_the_top_on_the_structures_mesh": 0.0, "parting_Al1–C2_Å": 2.32, "bonded": "Al to 2 Al and 2 Ru; C to 1 Ru; F to 1 Al"}, "after": {"eV_against_the_top_on_the_structures_mesh": -0.15, "parting_Al1–C2_Å": 2.97, "bonded": "Al to 2 Al and 2 Ru; C to 2 Ru; H to 1 Ru; F to 1 Al"}}, "at_the_top": {"bonds_to_the_slab_Å": {"Al1–Ru(s)": [2.49, 2.63], "Al1–Al(s)": [2.73, 3.06], "C2–Ru(s)": [2.26], "F10–Al(s)": [1.98]}, "own_bonds_Å": {"Al1–C2": 2.32, "Al1–C6": 1.96, "Al1–F10": 1.83}, "bader_charge_e": 0.04, "bader_charges_e": {"Al1": 2.13, "C2": -0.45, "C6": -0.71, "F10": -0.95}, "work_function_eV": {"clean": 4.91, "with_it": 4.79}, "d_band_centre_of_the_bonded_atoms_when_clean_eV": -0.83, "largest_move_of_a_slab_atom_Å": 0.17, "wavenumbers_cm-1": "60i 76 104 114 128 135 162 186 212 241 289 379 481 589 635 657 659 709 1171 1208 1380 1389 1392 1405 2736 2875 2929 2973 3007 3013", "structure_Å": "Al1 0.00 0.00 2.05; C2 1.18 1.98 2.24; H3 0.35 2.44 2.81; H4 1.93 2.81 2.13; H5 1.72 1.29 2.92; C6 -1.02 -0.03 3.72; H7 -0.37 0.12 4.59; H8 -1.79 0.77 3.72; H9 -1.54 -0.99 3.84; F10 1.43 -1.13 2.11; Al(s) -1.87 1.28 -0.01; Al(s) 1.58 -1.14 0.14; Ru(s) 0.72 1.39 0.11; Ru(s) -1.07 -1.19 -0.04"}}, "notes": ["No barrier was sought between the gas and its adsorbed state."], "run_times": ["a search for a fragment's poses with the learned potential PET-MAD (74 atoms): 351 s on 16 vCPUs (AMD EPYC).", "a search for a step's saddles with the learned potential PET-MAD (74 atoms): 534 s on 16 vCPUs (Intel Xeon).", "rev-vdW-DF2 search for a saddle and its ends in our DFT code, with the learned potential PET-MAD choosing the steps (74 atoms): 334 s on 16 vCPUs (AMD EPYC).", "rev-vdW-DF2 relaxation of a slab in our DFT code (64 atoms): 22 s on 16 vCPUs (AMD EPYC).", "rev-vdW-DF2 single point on a slab in our DFT code, with a search for lower electronic states, 3 runs (64 to 74 atoms): 15 to 615 s each on 16 vCPUs (AMD EPYC, Intel Xeon).", "r²SCAN+rVV10 single point on a slab in our DFT code, with a search for lower electronic states, 2 runs (64 to 74 atoms): 202 to 223 s each on 16 vCPUs (AMD EPYC, Intel Xeon).", "optB88-vdW single point on a slab in our DFT code, with a search for lower electronic states, 2 runs (64 to 74 atoms): 29 to 42 s each on 16 vCPUs (AMD EPYC).", "RPBE single point on a slab in our DFT code, with a search for lower electronic states, 2 runs (64 to 74 atoms): 24 to 31 s each on 16 vCPUs (AMD EPYC).", "searches for saddles and their ends with a learned potential, and not DFT (74 atoms): 31 s on one shared H100.", "rev-vdW-DF2 force constants of an adsorbate by finite differences in our DFT code, 2 runs (74 atoms): 328 to 353 s each on 16 vCPUs (AMD EPYC)."]}